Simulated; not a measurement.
{"formula": "CuGa2SeS3", "space_group": "P1", "property": "band gap", "method": {"name": "HSE06, without phonons or spin–orbit coupling", "program": "dft", "known_error": "In our tests on 44 magnetic insulators of 3d metals, HSE06 missed the measured gap, mostly an edge of absorption, by 0.7 eV on average, and was usually too wide."}, "notes": ["The least direct gap is taken within one spin.", "HSE06's band edges were sought on its k-mesh, at points where the ground state's bands lie at or near their edges, and where its own levels pointed to a narrower gap. So a place that symmetry doesn't fix is usually taken from those bands, and is only rough.", "Coordinates of k are in the reciprocal axes of the conventional cell.", "The remaining notes are on the crystal's structure and ground state.", "r²SCAN can give a metal moments that are too large, or that the real one lacks, and can choose the wrong order."], "values": {"band_gap_eV": 0.41, "gap_type": "indirect", "valence_top_at": "Γ", "conduction_bottom_at": "zone-boundary point k = (0, 0, 0.5)", "least_direct_gap_eV": 0.73, "least_direct_gap_at": "near k = (0.18, −0.26, 0.09)", "sizes_of_the_largest_moments_within_atomic_spheres_μB": {"Cu": 0.42, "Se": 0.16}}, "structure": {"cell": {"a": 5.355, "b": 5.391, "c": 6.327, "alpha": 113.67, "beta": 114.67, "gamma": 90.48}, "sites": [["Cu", "1a", 0, 0, 0], ["Ga", "1a", 0.5201, 0.491, 0.0096], ["Ga", "1a", 0.7782, 0.2543, 0.5176], ["Se", "1a", 0.3811, 0.8676, 0.2752], ["S", "1a", 0.1509, 0.1178, 0.7584], ["S", "1a", 0.6437, 0.6211, 0.7576], ["S", "1a", 0.9013, 0.3785, 0.2648]], "relaxed_in": "r²SCAN", "starting_structure": "a calculated one from the Open Quantum Materials Database"}, "ground_state": {"method": "r²SCAN", "program": "dft", "energy_above_hull_meV_per_atom": 83, "band_gap_eV": 0.0, "magnetic_order": "ferromagnetic"}, "notes_on_the_results": {"notes": ["Both edges belong to the minority spin."]}, "run_times": {"this_property": ["HSE06 single point with band energies, 5 runs (7 atoms, 5×5×5 k-mesh, spin-polarised): from 45 s (bands at 15 k-points) to 99 s (bands at 16 k-points) on 16 vCPUs (AMD EPYC), summing to 6.0 min.", "PBEsol+U single point (7 atoms, 3×3×3 k-mesh, spin-polarised): 8 s on 4 vCPUs (AMD EPYC).", "HSE06 single point (7 atoms, 5×5×5 k-mesh, spin-polarised): 65 s on 16 vCPUs (AMD EPYC).", "Together these used 1.9 vCPU-hours."]}}